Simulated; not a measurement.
{"formula": "ScCo5Zn7", "space_group": "Imm2", "property": "orbital make-up of the electronic states", "method": {"name": "r²SCAN, with Löwdin's projections of the states", "program": "our DFT code", "known_error": "In our tests on 61 crystals, our DFT code and VASP agreed within 0.05 eV on a centre and 1 point on a share nine times in ten, but another choice of orbitals often changes a share by 10 to 60% of itself, and typically moves a centre by 0.1 eV, or by 0.3 for an early metal's d and 0.7 for a metal's p."}, "notes": ["Our DFT code projects the states on free atoms' orbitals, made orthogonal by Löwdin's method, and our own script averages over energy, so counts and shares are approximate.", "A shell's centre is the mean energy of the middle 80% of its filled states, over all its element's atoms, and its marks are the means around their 10% and 90% points. Its count includes its share of the bonds, so a formally empty shell has one too.", "In our tests against measurement (in arXiv:1505.05245 and arXiv:2007.11150), r²SCAN put the d states of Zn and Cd 1.6 to 3.2 eV too high.", "Energies are from the Fermi level, and states are counted down to −12 eV, or −17 for Sc 3d and Zn 3d. A shell may have gaps between its marks, so its centre is a mean and needn't be a level. Weight in a distant band can pull a mark far out, and the centre too.", "Densities of states are of both spins, and are converged to about 5%, except beside narrow peaks and in dips. Those at the Fermi level are averaged over about 0.1 eV, so beside a steep edge they take in its tail.", "The rest of the states lies in shells that aren't named, such as most elements' outer s, or in no orbital, as between the atoms. Most metals' empty p shells aren't projected on, so their neighbours' counts and shares take in part of that weight.", "The d shell of Sc is wide enough to take in part of the neighbours' states, so its weight in the filled states and at the Fermi level can be too high.", "The remaining notes are on the crystal's structure and ground state.", "r²SCAN puts the magnetic metals Cr, Fe and Co too low in energy beside many of their compounds, so one that has been made can seem unstable, most of all where that element is among its competing phases.", "r²SCAN can give a metal moments that are too large, or that the real one lacks, and can choose the wrong order."], "structure": {"cell": {"a": 4.844, "b": 8.446, "c": 8.509}, "sites": [["Sc", "2a", 0, 0, 0], ["Co", "2b", 0, 0.5, 0.2934], ["Co", "8e", 0.2464, 0.2431, 0.7812], ["Zn", "2a", 0, 0, 0.3448], ["Zn", "2a", 0, 0, 0.675], ["Zn", "2b", 0, 0.5, 0.7511], ["Zn", "4d", 0, 0.2926, 0.5279], ["Zn", "4d", 0, 0.3415, 0.0309]], "relaxed_in": "r²SCAN", "starting_structure": "a calculated one from the Alexandria database"}, "values": {"filled_shells": {"Sc 3d": {"electrons_per_atom": 2.1, "centre_eV": -2.15, "lower_mark_eV": -5.8, "upper_mark_eV": -0.3}, "Co 3d": {"electrons_per_atom": 7.9, "centre_eV": -2.48, "lower_mark_eV": -4.3, "upper_mark_eV": -0.9}, "Zn 3d": {"electrons_per_atom": 10.0, "centre_eV": -7.52, "lower_mark_eV": -8.0, "upper_mark_eV": -7.0}}, "states_at_the_fermi_level_per_eV_per_atom": 0.37, "mean_states_per_eV_per_atom_in_ranges_from_the_fermi_level": {"−1.5 to 0 eV": 0.67, "−0.3 to 0 eV": 0.34, "0 to 0.3 eV": 0.53, "0 to 1.5 eV": 0.66}, "shares_at_the_fermi_level_percent": {"Co 3d": 47, "Sc 3d": 14, "Zn 3d": 1, "the rest": 38}, "states_at_the_fermi_level_per_eV_per_atom_of_its_element": {"Sc 3d": 0.7, "Co 3d": 0.45, "Zn 3d": 0.008}}, "ground_state": {"method": "r²SCAN", "program": "our DFT code", "energy_above_hull_meV_per_atom": 7, "magnetic_order": "ferromagnetic"}, "notes_on_the_results": {"notes": ["Within 1.5 eV of the Fermi level the density of states, per eV and atom and averaged over about 0.1 eV, is highest (1.14) at +1.10 eV. It stays above half of that from +0.28 to +1.28 eV. Within 1.5 eV of the Fermi level it is lowest (0.32) at −0.10 eV."]}, "run_times": {"this_property": ["Our DFT code, r²SCAN single point with density of states (13 atoms, 9×9×9 k-mesh, 16×16×16 k-mesh for the density of states, spin-polarised): 5.1 min on 16 vCPUs (AMD EPYC)."]}}